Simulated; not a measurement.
{"formula": "V6ZnGa2", "space_group": "P-1", "property": "plasma frequency and Fermi velocity", "method": {"name": "r²SCAN", "program": "The DFT code and BoltzTraP2 26.3.1", "known_error": "In our tests on 28 metals, its plasma frequencies missed the measured ones by 13% in the median and were mostly too high, most of all in the magnets Fe and FeSn, at 1.7 and 2.6 times the measured."}, "notes": ["BoltzTraP2 interpolated the bands from 1202 irreducible k-points. The sums over the Fermi surface are at 300 K, without spin–orbit coupling. The plasma frequency is Drude's, unscreened. All electrons are taken to have one mean free path λ, which isn't calculated. Correlations that make electrons heavier are left out.", "These are the figures of the magnetic order that is given, and can change much with that order.", "The remaining notes are on the crystal's structure and ground state.", "r²SCAN can give a metal moments that are too large, or that the real one lacks, and can choose the wrong order."], "values": {"plasma_frequency_eV": 2.05, "rms_fermi_velocity_1e5_m_per_s": 2.06, "resistivity_times_mean_free_path_1e-16_ohm_m2": 25.6, "lowest_plasma_frequency_eV": 1.58, "highest_plasma_frequency_eV": 2.42, "resistivity_times_mean_free_path_along_best_axis_1e-16_ohm_m2": 18.9, "resistivity_times_mean_free_path_along_worst_axis_1e-16_ohm_m2": 41.6}, "structure": {"cell": {"a": 2.594, "b": 6.685, "c": 7.42, "alpha": 102.56, "beta": 92.06, "gamma": 93.41}, "sites": [["V", "2i", 0.2512, 0.6547, 0.1059], ["V", "2i", 0.4008, 0.9975, 0.6728], ["V", "2i", 0.449, 0.3439, 0.2323], ["Zn", "1a", 0, 0, 0], ["Ga", "2i", 0.05, 0.3126, 0.5577]], "relaxed_in": "r²SCAN", "starting_structure": "a calculated one from the Alexandria database"}, "ground_state": {"method": "r²SCAN", "program": "dft", "energy_above_hull_meV_per_atom": 118, "magnetic_order": "antiferromagnetic"}, "notes_on_the_results": {"notes": ["The plasma frequency is 2.42 eV at 19° from b, 2.06 at 16° from the normal to the bc plane and 1.58 at 11° from the normal to the ab plane, with a root mean square of 2.05. On their own k-mesh, these sums have 0.53 states per eV and atom at the Fermi level.", "The resistivity times λ is 18.9 × 10⁻¹⁶ Ω m² at 16° from b, 24.9 at 14° from the normal to the bc plane and 41.6 at 8° from the normal to the ab plane, with a harmonic mean of 25.6."]}, "run_times": {"this_property": ["r²SCAN single point with band energies, 7 runs (18 atoms, 480 k-points, spin-polarised): from 92 s (bands at 152 k-points) to 2.1 min (bands at 320 k-points) on 16 vCPUs (AMD EPYC), summing to 13 min.", "BoltzTraP2, band interpolation and Boltzmann transport, 3 runs (18 atoms, 24 bands): from 6 s (152 irreducible k-points) to 10 s (1,202 irreducible k-points) on 4 vCPUs (AMD EPYC), summing to 22 s.", "Together these used 3.4 vCPU-hours."]}}